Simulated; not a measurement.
{"formula": "Ca(OH)Cl", "space_group": "P6_3mc", "property": "point defect", "of": {"defect": "interstitial Ca"}, "method": {"name": "DD-RSH-CAM supercell at one k-point, with the atoms held where r²SCAN left them after a search in PBEsol, and corrected for its size", "program": "VASP 6.6.1, with our DFT code for the band gap and the permittivities, and pydefect 0.10.1 for the correction"}, "notes": ["Charges from +2 to −4 were calculated, in a supercell of 56 atoms whose images lie 10.2 Å apart. There, at one mean-value k-point, away from Γ, VASP relaxed 19 defect structures with PBEsol, and then, with r²SCAN, the best at each charge that the defect held. A relaxation stops, often at its first step in the second functional, once it is predicted to gain under 4 meV more in the first or 8 meV in the second, and that gain is counted. One that runs out of steps may have up to 50 meV left. The size correction (after Kumagai and Oba) uses a static permittivity of 6.2 to 7.0 by axis.", "In our tests on nine oxides of Zn, Cd or main-group metals, DD-RSH-CAM's gap was always wider than the measured one, by 0.7 eV on average. So this gap may be too wide, and levels may lie nearer one edge or both than is given.", "The remaining notes are on the crystal's structure and ground state.", "The gap in r²SCAN is typically 20 to 30% too narrow, by our tests."], "caution": "Some of these results are doubtful; see the notes after them.", "structure": {"cell": {"a": 3.866, "c": 9.81}, "sites": [["Ca", "2b", "1/3", "2/3", 0], ["O", "2a", 0, 0, 0.0667], ["H", "2a", 0, 0, 0.1652], ["Cl", "2b", "1/3", "2/3", 0.3164]], "relaxed_in": "r²SCAN", "starting_structure": "a calculated one from the Materials Project"}, "values": {"host_band_gap_eV": 8.94, "stable_charges": [2, 0], "further_charges_may_be_stable": true, "transition_levels": [{"charges": "+2/0", "above_valence_band_eV": 5.96, "below_conduction_band_eV": 2.97}]}, "ground_state": {"method": "r²SCAN", "program": "our DFT code", "energy_above_hull_meV_per_atom": 0, "magnetic_order": "none"}, "notes_on_the_results": {"notes": ["VASP then ran DD-RSH-CAM on seven of the defect's structures and on the perfect cell, with the atoms held. Those are the states that were stable in r²SCAN or might become so, and the hybrid hasn't tested any other charge. The valence-band top is the perfect cell's highest level, moved by r²SCAN's step from its k-point to the true top, and the gap of 8.9 eV is DD-RSH-CAM's by our DFT code. DD-RSH-CAM's share of exact exchange falls from 100% at short range to 36% at long range, which is the inverse of the crystal's electronic permittivity, and is half way between at 0.4 Å.", "The study in r²SCAN has these doubts. A charge more negative than 0 would be unusual for this defect, and isn't counted. Whether a charge more negative than 0 is stable isn't known, since that turns on an energy that this method can't give. The hybrid ran only on its structures, so a level beside a charge of −1 isn't settled here either.", "As the Fermi level rises through the gap, the defect's charge seems to go from +2 to 0, then −1, then −2. (+2/0) lies 5.96 eV above the valence-band top and 2.97 eV below the conduction-band bottom. It takes more than one electron at once (negative U), and there the charge +1 lies 1.61 eV higher. (0/−1) isn't settled, and came out 8.01 eV above the valence-band top and 0.93 eV below the conduction-band bottom. (−1/−2) isn't settled, and came out 8.15 eV above the valence-band top and 0.78 eV below the conduction-band bottom.", "Counting from the valence-band top, the study from r²SCAN's energies, in HSE06's gap of 6.9 eV, has (+2/0) at 4.39 eV; (0/−1) at 6.63 eV; (−1/−2) at 6.69 eV. That puts (+2/0) 2.50 eV, (0/−1) 0.26 eV and (−1/−2) 0.21 eV below HSE06's conduction-band bottom. Not all of that study's levels are settled.", "At a charge of +2, it has 3 O at 2.34 Å, 3 H at 2.49 Å and 3 Cl at 2.64 Å. At a charge of 0, it has 1 O at 2.07 Å, 1 H at 2.21 Å and 3 Cl at 2.58 to 2.65 Å, and one H atom has moved 2.1 Å away from it. At a charge of −1, with one unpaired electron and 42% of the atoms' spin on two Ca, it has 2 O at 2.25 Å, 1 H at 2.61 Å and 3 Cl at 2.62 to 2.71 Å, and 2 H atoms have moved 2.0 to 2.3 Å off their sites. At a charge of −2, it has 2 O at 2.26 to 2.31 Å, 3 Cl at 2.65 to 2.75 Å and 1 H at 2.67 Å, and 2 H atoms have moved 2.1 to 2.4 Å off their sites.", "At a charge of −1, DD-RSH-CAM leaves a force of 0.9 eV/Å, net of any in the perfect cell, on an atom, so that state might gain up to some tenths of an eV by relaxing.", "At a charge of −2 and −4 at least one starting structure didn't settle, or rearranged the whole cell, and is left out. At a charge of −1 or −2 the defect has more electrons than its kind usually holds. The extra electrons may be trapped on the host's atoms beside it, and no run shows whether they would be lower if trapped far away.", "Only its likeliest places were calculated, so a lower one may have been missed. At a charge of 0 it has pushed one H so far that it may have taken that atom's site, and left that atom as the interstitial. The two may then cost less apart. Only the nearest neighbours are listed, so longer bonds may be left out."], "on_the_method": {"known_error": "This sort of defect wasn't checked systematically, but donors' levels deeper than 0.1 eV were 0.4 eV from measured ones on average, and anion vacancies' 0.2 eV."}}, "run_times": {"this_property": ["Our DFT code, r²SCAN DFPT permittivity and Born charges with their ground state (8 atoms, 108 k-points, further k-points of its own for the field's response): 13 s on 4 vCPUs (AMD EPYC).", "Our DFT code, RPA@r²SCAN dielectric matrix at one q-point with its ground state (8 atoms, 4 k-points, 1,139 empty bands, 150 eV screening cutoff): 5 s on 16 vCPUs (AMD EPYC).", "Our DFT code, DD-RSH-CAM single point (8 atoms, 50 k-points): 16 s on 16 vCPUs (Intel Xeon).", "Our DFT code, DD-RSH-CAM's screened stand-in single point with band energies (8 atoms, 50 k-points, bands at 1 k-point): 9 s on 16 vCPUs (AMD EPYC).", "Our DFT code, r²SCAN single point (8 atoms, 108 k-points): 7 s on 4 vCPUs (Intel Xeon).", "Our DFT code, HSE06 single point with band energies (8 atoms, 50 k-points, bands at 1 k-point): 7 s on 16 vCPUs (AMD EPYC).", "Our DFT code, r²SCAN single point with band energies (8 atoms, 192 k-points, bands at 4 k-points): 8 s on 4 vCPUs (Intel Xeon).", "Our DFT code, r²SCAN DFPT Γ-point phonons, permittivity and Born charges with their ground state (8 atoms, 108 k-points, further k-points of its own for the field's response): 23 s on 4 vCPUs (AMD EPYC).", "pydefect, finite-size charge corrections, 28 runs: 1 to 3 s each on 4 vCPUs, summing to 43 s.", "Its runs, timed or not, include those on the perfect crystal, and the semilocal search for the defect's structures."]}}